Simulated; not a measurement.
{"formula": "Li3SrCuN2", "space_group": "I4_1md", "property": "Bader charges", "method": {"name": "r²SCAN, with Bader's analysis of the density", "program": "our DFT code", "known_error": "In our tests on over 100 crystals, our DFT code's and VASP's mean charges of an element differed by 0.01 e in the median, and by about 0.3 e at most, in perchlorates, where our DFT code's match a calculation with all the electrons."}, "notes": ["Sites are numbered by element in the order of the structure's list, and are given only where an element's atoms differ by 0.05 e or more.", "A Bader charge is not an oxidation state: in a salt it's usually smaller, and in an alloy it also counts how the atoms share the space.", "Our own script averages the atoms' charges, and gives any maximum of the density on a bond between two like atoms of a non-metal or metalloid to those atoms."], "values": {"mean_charges_e": {"Li": 0.85, "Sr": 1.39, "Cu": 0.13, "N": -2.03}, "charges_of_unlike_sites_e": {"N1": -2.31, "N2": -1.76}, "mean_basin_volumes_Å3": {"Li": 3.3, "Sr": 19.5, "Cu": 21.3, "N": 21.8}}, "structure": {"cell": {"a": 3.716, "c": 27.363}, "sites": [["Li", "4a", 0, 0, 0], ["Li", "4a", 0, 0, 0.2058], ["Li", "4a", 0, 0, 0.5262], ["Sr", "4a", 0, 0, 0.101], ["Cu", "4a", 0, 0, 0.6746], ["N", "4a", 0, 0, 0.2839], ["N", "4a", 0, 0, 0.9214]], "relaxed_in": "r²SCAN", "starting_structure": "a calculated one, made by putting other elements into a structure from the Materials Project or the Crystallography Open Database and relaxing it with the learned potential PET-OMat"}, "ground_state": {"method": "r²SCAN", "program": "our DFT code", "energy_above_hull_meV_per_atom": 18, "magnetic_order": "none"}, "notes_on_the_results": {"notes": ["The remaining notes are on the crystal's structure and ground state.", "At its size, the gap in r²SCAN is typically 20 to 40% too narrow, by our tests, and can be under half the real one."]}, "run_times": {"this_property": ["Our DFT code, r²SCAN single point with Bader charges (14 atoms, 200 k-points): 22 s on 4 vCPUs (Intel Xeon)."]}}